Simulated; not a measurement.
{"formula": "GaAl2P3", "space_group": "Cc", "property": "surface energy and band edges", "of": {"face": "(1 1 -1)", "terminations": ["GaAl, with 2 P at 0.41 Å and GaAl at 1.65 Å beneath it as cut", "2 P, with 2 Al at 0.41 Å beneath it as cut"]}, "method": {"name": "r²SCAN on a slab", "program": "dft"}, "notes": ["The cut breaks 8.1 Al–P (2.37 Å) and 4.0 Ga–P (2.37 Å) bonds per nm², for the two new faces together.", "The slab's two sides differ, so its energy and stress are their means, and any pair of numbers is in the order of the terminations.", "The slab is bare and stoichiometric. A learned potential (PET-OMat) chose its cut.", "The remaining notes are on the crystal's structure and ground state.", "The gap in r²SCAN is typically 20 to 30% too narrow, by our tests."], "caution": "Some of these results are doubtful; see the notes after them.", "structure": {"cell": {"a": 6.702, "b": 11.606, "c": 6.701, "beta": 109.48}, "sites": [["Ga", "4a", 0, 0.083, 0], ["Al", "4a", 0.0002, 0.2499, 0.5001], ["Al", "4a", 0.4996, 0.0834, 0.5], ["P", "4a", 0.3749, 0.4168, 0.1252], ["P", "4a", 0.3752, 0.2503, 0.6251], ["P", "4a", 0.3749, 0.0834, 0.125]], "relaxed_in": "r²SCAN", "starting_structure": "a calculated one from the Alexandria database", "slab": {"atoms": 60, "thickness_A": 24.7, "surface_cell": {"a": 6.7, "b": 7.74, "gamma": 73.2}}}, "values": {"mean_surface_energy_J_per_m2": null, "ionisation_energy_eV": null, "electron_affinity_eV": null}, "ground_state": {"method": "r²SCAN", "program": "dft", "energy_above_hull_meV_per_atom": 3, "magnetic_order": "none"}, "notes_on_the_results": {"notes": ["As cut, the slab has an electric field inside, from a polar cut or from charge that passes between its sides, and it wasn't relaxed. Another termination of this face needn't have one. Such a field tilts a slab's levels, and makes its energy depend on its thickness. So its figures are unreliable, and none is given as a value."], "on_the_method": {"known_error": "None applies, since it gives no value."}}, "run_times": {"this_property": ["The learned potential PET-OMat, first guess at the structure, which DFT may not use (12 atoms): 8 s on 4 vCPUs (Intel Xeon).", "The learned potential PET-OMat, screening and relaxations of candidate slabs, 5 runs (at most 128 atoms): from 28 s (1 face) to 4.1 min (15 faces) on 16 vCPUs (AMD EPYC), summing to 7.4 min.", "r²SCAN relaxation in a fixed cell, 2 runs (cell with vacuum, 4 steps): 37 s (24 atoms, 9 k-points) and 2.8 min (72 atoms, 4 k-points) on 4 vCPUs (Intel Xeon).", "r²SCAN relaxation in a fixed cell, 4 runs (cell with vacuum, 4 steps): from 17 s (36 atoms, 9 k-points) to 55 s (108 atoms, 4 k-points) on 16 vCPUs (AMD EPYC), summing to 2.1 min.", "r²SCAN single point, 11 runs: from 9 s (12 atoms, 45 k-points) to 1.8 min (72 atoms, 6 k-points, cell with vacuum) on 4 vCPUs, summing to 4.9 min.", "r²SCAN single point, 15 runs: from 14 s (36 atoms, 9 k-points, cell with vacuum) to 2.4 min (72 atoms, 45 k-points, cell with vacuum) on 16 vCPUs (AMD EPYC), summing to 13 min.", "r²SCAN single point with band energies, 3 runs (cell with vacuum): from 25 s (36 atoms, 9 k-points, bands at 20 k-points) to 1.9 min (108 atoms, 6 k-points, bands at 11 k-points) on 16 vCPUs (AMD EPYC), summing to 4.0 min.", "r²SCAN single point with band energies, 2 runs (12 atoms, bands at 1 k-point): 5 s (3×3×3 k-mesh) and 6 s (36 k-points) on 4 vCPUs (AMD EPYC).", "HSE06 single point with band energies (12 atoms, 36 k-points, bands at 2 k-points): 14 s on 16 vCPUs (AMD EPYC).", "HSE06 single point, 3 runs (cell with vacuum): from 62 s (24 atoms, 4 k-points) to 26 min (72 atoms, 4 k-points) on 16 vCPUs (AMD EPYC), summing to 36 min.", "Together these used 17 vCPU-hours.", "These runs were for 7 cuts of its faces together."]}}